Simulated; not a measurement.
{"property": "XPS core-level shifts at a defect", "host": "bixbyite Y₂O₃", "formula": "Y2O3", "space_group": "Ia-3", "defect": "Sb on a site of Y", "symbol": "Sb_Y(+2)", "charge": 2, "series": ["Core-level shifts of the host's atoms around a guest on a site of Y in bixbyite Y₂O₃"], "method": "Every value is calculated by DFT, and not measured, in the plane-wave PAW program VASP 6.6.1. The cell has 160 sites, on a lattice from r²SCAN in our DFT code, with one mean-value k-point, a cutoff of 410 eV and the PAW files O, Sb_d_GW and Y_sv. The start is the lowest state of this charge in an earlier search of many sites, shapes and spins, in r²SCAN and HSE06. Its relaxation is in the meta-GGA r²SCAN, as a closed shell. That state's bonds, charges and core levels are used to choose at most three atoms, within 5.5 Å of the defect. On that structure, r²SCAN, the screened hybrid HSE06 and the GGA PBEsol give each one's binding energy as the difference of two total energies (ΔSCF), without and with a whole core hole. Its electron leaves the cell, the valence electrons relax, and the atoms and the other core electrons are held. The hole has no spin, and there is no spin–orbit coupling. Such an energy holds a constant of the PAW file, so only its shift is given, from a reference in the same supercell. Our own code aligns each cell with the perfect one by its far atoms' core levels, and takes out the potential of a charged defect's images, as Kumagai and Oba's point charges (Phys. Rev. B 89, 195205) in the crystal's calculated static permittivity. Bader charges are from critic2, with the smooth valence density summed in the whole density's basins, so they can differ from all-electron ones. The warm-ups start from neutral atoms' density, which in a charged cell draws a harmless warning from VASP's mixer (BRMIX).", "definitions": "A positive shift is to a higher binding energy. It's that between two peaks of one sample, with one Fermi level, in the limit of few defects. A defect that moves the Fermi level also moves all the peaks together, which isn't counted. A charged defect's own potential is counted, with no screening by free carriers or by a nearby defect of the other sign. The initial-state part is from the Kohn–Sham core level in the ground state, and the screening part is the rest, which is negative where the electrons screen the hole better than at the reference. The final state is the one that an SCF with a closed shell reached, and there are no satellites, widths or intensities. Few atoms lie beside a dilute defect, so a shift doesn't show that its peak could be seen. A small v is a vacancy.", "lab_check": "This method missed its lab check, whose mark was a mean miss of 25%. On 36 shifts of a host's atom with one or two known bonds changed, r²SCAN's mean miss was 0.63 eV, or 56% of the measured shifts' mean size (59% in HSE06 and 52% in PBEsol). Of the 34 that were measured at 0.3 eV or more, it gave 33 the right sign and 1 almost no shift, but it gave the smaller shift of Si–H in silicon the wrong sign. All are lines of O, C, Si, Ge or As, so no metal's line was checked, and none was measured at a lone defect in a bulk crystal. They are of the same bond at a surface, at an interface or in a film, where its strain, screening and charge differ. Our shift was too large in 13 of the 14 where our defect was charged (mostly O–H), and too small in 15 of the 22 where it was neutral. On 6 shifts between two forms of a guest, mostly in heavily doped or implanted samples, r²SCAN's mean miss was 2.55 eV (89%), with every sign right. Most of that miss is from two shifts in SiO₂ between forms of opposite charge, which it made about 2.5 times too large.", "known_error": "In our tests in r²SCAN, a cell about twice as large moved 35 shifts at 16 charged defects by a mean 0.02 eV (1.5% of their mean size) and at most 0.08, and 12 shifts at 6 neutral ones by a mean 0.04 eV (6%) and at most 0.15, at a deep defect in silicon. A cutoff of 600 eV with harder PAW files for the light elements moved 20 shifts by a mean 0.01 eV (0.7%). Like atoms' core levels in the perfect cells differ by up to 0.04 eV, and mostly by under 0.01, so a shift of under 0.1 eV means little. Searching 47 defects again, with three times the random moves, found a state that was over 0.1 eV lower at 5 of their 154 stable charges (3%), all in oxides.", "notes": ["Sb's own line isn't given, as this defect is the reference for Sb's other forms in this crystal."], "lines": [{"line": "O 1s", "atom": "O5", "which": "the O whose bonds the defect changes most, or one of several such, which is on or near a site of its own, 2.0 Å from the nearest part of the defect", "neighbours_in_r²SCAN": "1 Sb at 2.03 Å and 3 Y at 2.35 to 2.43 Å", "Bader_charge_in_r²SCAN_e": -1.39, "against": "the line of O in the perfect crystal", "shift_eV": {"r²SCAN": 1.3, "HSE06": 1.35, "PBEsol": 1.22}, "agreement_between_methods": "The three methods agree on the sign. They span 0.13 eV, or 10% of their mean size.", "parts_in_r²SCAN_eV": {"initial_state": 1.36, "screening": -0.06}, "alignment_and_images_included_in_r²SCAN_eV": 0.49, "reference_sites_in_r²SCAN": [{"neighbours": "4 Y at 2.25 to 2.33 Å", "Bader_charge_e": -1.47}]}, {"line": "Y 3d", "atom": "Y10", "which": "of the Y at and around the defect, the one with the largest initial-state shift, which is on or near a site of its own, 3.5 Å from the nearest part of the defect", "neighbours_in_r²SCAN": "6 O at 2.21 to 2.43 Å", "Bader_charge_in_r²SCAN_e": 2.2, "against": "the line of Y on the same kind of site in the perfect crystal", "shift_eV": {"r²SCAN": 0.72, "HSE06": 0.75, "PBEsol": 0.69}, "shift_from_the_mean_line_of_all_its_sites_eV": {"r²SCAN": 0.7, "HSE06": 0.73, "PBEsol": 0.66}, "agreement_between_methods": "The three methods agree on the sign. They span 0.06 eV, or 8% of their mean size.", "parts_in_r²SCAN_eV": {"initial_state": 0.72, "screening": 0.0}, "alignment_and_images_included_in_r²SCAN_eV": 0.47, "reference_sites_in_r²SCAN": [{"share": 0.25, "neighbours": "6 O at 2.28 Å", "Bader_charge_e": 2.21, "shift_from_the_mean_eV": 0.08}, {"is_this_atom's": true, "share": 0.75, "neighbours": "6 O at 2.25 to 2.33 Å", "Bader_charge_e": 2.2, "shift_from_the_mean_eV": -0.03}]}], "structure_in_r²SCAN": {"shape": "One Sb lies on a 6-fold site of Y, with 6 O at 2.03 Å. The site of Y that holds Sb is of kind 1 of 2, which has 6 O at 2.28 Å in the perfect crystal.", "largest_force_eV_per_Å": 0.03, "triplet_above_the_closed_shell_at_this_structure_and_k_point_eV": 4.04, "nearest_and_most_shifted_atoms": {"columns": "atom, x, y and z (Å from the defect's middle), Bader charge (e), and initial-state shift (eV; O 1s and Y 3d) from its own site in the perfect crystal, or for one of the defect's own atoms from its reference", "rows": ["Sb1 0.000 0.000 0.000 +2.96 –", "O2 1.338 1.281 0.830 -1.39 +1.36", "O3 -1.338 -1.280 -0.831 -1.39 +1.36", "O4 1.280 -0.831 -1.338 -1.39 +1.36", "O5 0.831 -1.338 1.281 -1.39 +1.36", "O6 -0.831 1.338 -1.280 -1.39 +1.36", "O7 -1.280 0.831 1.338 -1.39 +1.36", "Y8 -2.292 -0.018 -2.666 +2.20 +0.72", "Y9 -0.018 2.666 2.292 +2.20 +0.72", "Y10 2.667 -2.292 0.017 +2.20 +0.72", "Y11 0.018 -2.666 -2.292 +2.20 +0.72", "Y12 2.292 0.017 2.666 +2.20 +0.72", "Y13 -2.666 2.292 -0.018 +2.20 +0.72", "Y14 2.659 3.007 -0.048 +2.20 +0.56", "Y15 -3.007 -0.048 2.659 +2.20 +0.56", "Y16 -2.659 -3.007 0.048 +2.20 +0.56"]}, "primitive_cell_Å": ["5.3045 5.3045 5.3045", "5.3045 -5.3045 -5.3045", "-5.3045 5.3045 -5.3045"], "supercell_matrix": [[-1, 1, 0], [0, -1, 1], [1, 2, 1]], "nearest_image_Å": 15}, "run_times": ["r²SCAN relaxation in VASP, with core levels and a triplet's single point (160 atoms): 1,429 s on 16 vCPUs (Intel Xeon).", "r²SCAN relaxation of the perfect cell in VASP, with core levels and Bader charges (160 atoms): 566 s on 16 vCPUs (AMD EPYC).", "r²SCAN single point in VASP, and its Bader charges in critic2, 2 runs (160 atoms): 728 to 779 s each on 16 vCPUs (AMD EPYC).", "r²SCAN single points without a core hole and with each, in VASP, from a semilocal warm-up, 3 runs (160 atoms): 897 to 3,636 s each on 16 vCPUs (AMD EPYC).", "HSE06 single point without a core hole, in VASP, from a semilocal warm-up, 2 runs (160 atoms): 3,844 to 4,531 s each on 16 vCPUs (AMD EPYC).", "HSE06 single point with a core hole, in VASP, from a semilocal warm-up, 5 runs (160 atoms): 3,004 to 4,140 s each on 16 vCPUs (AMD EPYC, Intel Xeon).", "PBEsol single points without a core hole and with each, in VASP, from a semilocal warm-up, 3 runs (160 atoms): 494 to 3,952 s each on 16 vCPUs (AMD EPYC, Intel Xeon).", "PBEsol single point without a core hole, in VASP, from a semilocal warm-up (160 atoms): 256 s on 16 vCPUs (AMD EPYC)."]}